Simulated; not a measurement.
{"formula": "Ni5As4", "space_group": "C2/m", "property": "orbital make-up of the electronic states", "method": {"name": "r²SCAN, with Löwdin's projections of the states", "program": "our DFT code", "known_error": "In our tests on 61 crystals, our DFT code and VASP agreed within 0.05 eV on a centre and 1 point on a share nine times in ten, but another choice of orbitals often changes a share by 10 to 60% of itself, and typically moves a centre by 0.1 eV, or by 0.3 for an early metal's d and 0.7 for a metal's p."}, "notes": ["Our DFT code projects the states on free atoms' orbitals, made orthogonal by Löwdin's method, and our own script averages over energy, so counts and shares are approximate.", "A shell's centre is the mean energy of the middle 80% of its filled states, over all its element's atoms, and its marks are the means around their 10% and 90% points. Its count includes its share of the bonds, so a formally empty shell has one too.", "Energies are from the Fermi level, and states are counted down to −12 eV, or −17 for As 4s and As 4p. A shell may have gaps between its marks, so its centre is a mean and needn't be a level. Weight in a distant band can pull a mark far out, and the centre too.", "Densities of states are of both spins, and are converged to about 5%, except beside narrow peaks and in dips. Those at the Fermi level are averaged over about 0.1 eV, so beside a steep edge they take in its tail.", "The rest of the states lies in shells that aren't named, such as most elements' outer s, or in no orbital, as between the atoms. Most metals' empty p shells aren't projected on, so their neighbours' counts and shares take in part of that weight."], "values": {"filled_shells": {"Ni 3d": {"electrons_per_atom": 8.8, "centre_eV": -2.29, "lower_mark_eV": -4.3, "upper_mark_eV": -0.8}, "As 4s": {"electrons_per_atom": 1.7, "centre_eV": -11.6, "lower_mark_eV": -13.3, "upper_mark_eV": -5.9}, "As 4p": {"electrons_per_atom": 3.6, "centre_eV": -4.21, "lower_mark_eV": -6.7, "upper_mark_eV": -1.1}}, "states_at_the_fermi_level_per_eV_per_atom": 0.57, "mean_states_per_eV_per_atom_in_ranges_from_the_fermi_level": {"−1.5 to 0 eV": 1.01, "−0.3 to 0 eV": 0.68, "0 to 0.3 eV": 0.59, "0 to 1.5 eV": 0.47}, "shares_at_the_fermi_level_percent": {"Ni 3d": 60, "As 4p": 31, "As 4s": 4, "the rest": 5}, "states_at_the_fermi_level_per_eV_per_atom_of_its_element": {"Ni 3d": 0.62, "As 4s": 0.048, "As 4p": 0.4}}, "structure": {"cell": {"a": 12.163, "b": 3.521, "c": 8.128, "beta": 131.78}, "sites": [["Ni", "2a", 0, 0, 0], ["Ni", "4i", 0.3054, 0, 0.9055], ["Ni", "4i", 0.4204, 0, 0.7152], ["As", "4i", 0.0753, 0, 0.7923], ["As", "4i", 0.2495, 0, 0.3343]], "relaxed_in": "r²SCAN", "starting_structure": "a calculated one from the Alexandria database"}, "ground_state": {"method": "r²SCAN", "program": "our DFT code", "energy_above_hull_meV_per_atom": 98, "magnetic_order": "none"}, "notes_on_the_results": {"notes": ["Within 1.5 eV of the Fermi level the density of states, per eV and atom and averaged over about 0.1 eV, is highest (1.94) at −1.35 eV. Within 1.5 eV of the Fermi level it is lowest (0.32) at +0.65 eV.", "The remaining notes are on the crystal's structure and ground state.", "Another structure of this formula, one built by analogy with a form of Ni₅P₄, in space group P6_3mc, lies 44 meV per atom below the crystal."]}, "run_times": {"this_property": ["Our DFT code, r²SCAN single point with density of states (9 atoms, 11×11×11 k-mesh, 20×20×20 k-mesh for the density of states): 4.8 min on 16 vCPUs (Intel Xeon)."]}}